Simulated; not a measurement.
{"formula": "Pt2RhIn", "space_group": "P4/mmm", "property": "Bader charges", "method": {"name": "r²SCAN, with Bader's analysis of the density", "program": "our DFT code", "known_error": "In our tests on over 100 crystals, our DFT code's and VASP's mean charges of an element differed by 0.01 e in the median, and by about 0.3 e at most, in perchlorates, where our DFT code's match a calculation with all the electrons."}, "notes": ["A Bader charge is not an oxidation state: in a salt it's usually smaller, and in an alloy it also counts how the atoms share the space.", "Our own script averages the atoms' charges, and gives any maximum of the density on a bond between two like atoms of a non-metal or metalloid to those atoms.", "Electrons between the atoms, as in an electride, count as an atom's unless the density has a maximum there.", "The values leave out spin–orbit coupling."], "values": {"mean_charges_e": {"Pt": -0.47, "Rh": -0.11, "In": 1.05}, "mean_basin_volumes_Å3": {"Pt": 17.5, "Rh": 15.3, "In": 12.9}}, "structure": {"cell": {"a": 3.93, "c": 4.095}, "sites": [["Pt", "2e", 0, 0.5, 0.5], ["Rh", "1a", 0, 0, 0], ["In", "1c", 0.5, 0.5, 0]], "relaxed_in": "r²SCAN", "starting_structure": "a calculated one from the Alexandria database"}, "ground_state": {"method": "r²SCAN", "program": "our DFT code", "energy_above_hull_meV_per_atom": 22, "magnetic_order": "none"}, "run_times": {"this_property": ["Our DFT code, r²SCAN single point with Bader charges (4 atoms, 3,168 k-points): 15 s on 4 vCPUs (AMD EPYC)."]}}